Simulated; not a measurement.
{"formula": "CeRhC2", "space_group": "P4_3", "property": "magnetic ground state among collinear orders", "method": {"name": "r²SCAN", "program": "dft", "known_error": "On compounds of Ce, Yb and the actinides in our tests, it told rightly whether a magnet has a net moment or is an antiferromagnet in 29 of 41, and gave moments to 30 of 43 that have no magnetic order."}, "notes": ["The moments are spins alone, and a site's is that within a sphere whose radius is about 0.4 of its atom's shortest bond.", "The polarisation is averaged over about 0.1 eV.", "r²SCAN leaves the 4f electron of trivalent Ce at the Fermi level, which can make an insulator a metal. A partly filled 4f shell has several states in r²SCAN, and a calculation can end in one that is up to 0.1 eV per atom above the lowest.", "r²SCAN can give a metal moments that are too large, or that the real one lacks, and can choose the wrong order.", "The moment on Ce is the spin alone, without the orbital moment, which opposes the spin and is usually larger."], "caution": "Some of these results are doubtful; see the notes after them.", "values": {"magnetic_order": "ferromagnetic", "kind_of_order_is_decided_in_this_method": false, "net_moment_μB_per_formula_unit": 0.99, "magnetisation_T": 0.2, "site_moments_μB": {"Ce": 0.91, "Rh": -0.03}, "list_of_orders": [{"order": "spins opposed in all of the Ce–Ce pairs at 3.92 Å, none at 3.98 Å and all at 4.76 Å", "energy_meV_per_magnetic_atom": -0.3}, {"order": "parallel spins", "energy_meV_per_magnetic_atom": 0}, {"order": "spins opposed in half of the Ce–Ce pairs at 3.92 Å, none at 3.98 Å and half at 4.76 Å", "energy_meV_per_magnetic_atom": 1.7}, {"order": "spins opposed in half of the Ce–Ce pairs at 3.92 Å, half at 3.98 Å and all at 4.76 Å", "energy_meV_per_magnetic_atom": 2.7}]}, "measured": ["The measured magnetic order is antiferromagnetic, incommensurate, with k = (1/2, 1/2, 0.228), at 0.3 K, by neutron diffraction, on a powder (Liu et al., arXiv:2310.09904, 2023).", "The measured ordered moment of its Ce atoms is 0.682 μB, a root mean square over the incommensurate structure, at 0.3 K, by neutron diffraction, on a powder (Liu et al., arXiv:2310.09904, 2023). In Ce the orbital moment opposes the spin and is often the larger, so the measured moment can't be compared with a calculated spin, and any nearness of the two is chance.", "A real order can be non-collinear, or repeat over a longer distance than any of the few arrangements that are calculated.", "An ordered moment that is measured by neutrons includes the orbital part, and in an antiferromagnet is lowered by zero-point fluctuations of the spins, while a calculated one is the spin within a sphere.", "Measured: ordered moment 0.682 μB (tetragonal CeRhC2-type, for Ce, 0.3 K, powder neutron diffraction)."], "structure": {"cell": {"a": 3.921, "c": 15.307}, "sites": [["Ce", "4a", 0.1386, 0.1405, 0], ["Rh", "4a", 0.3469, 0.361, 0.4065], ["C", "4a", 0.1485, 0.6456, 0.8618], ["C", "4a", 0.3428, 0.3518, 0.5405]], "relaxed_in": "r²SCAN", "starting_structure": "a measured one from the Crystallography Open Database"}, "ground_state": {"method": "r²SCAN", "program": "dft", "energy_above_hull_meV_per_atom": 0}, "notes_on_the_results": {"notes": ["By their coarse meshes of k-points, the list's energies can be several meV off.", "The magnetic order is undecided, since the lowest states are too close to rank with confidence. One of them has opposed spins and no net moment, and the values are for another.", "No state is clearly lower than this one, of those found from 11 collinear starts. The list's distances and energies, per Ce, are from rougher runs with fewer k-points, on the structure relaxed from parallel spins. With the full k-points, and relaxed only where that promised a gain, the best other state lies 0.3 meV per Ce lower. That is so slight that parallel spins are shown by convention. The list leaves out further states, from +2.7 up.", "The minority spin has a gap of 0.11 eV, with the Fermi level within 0.05 eV of its upper edge."]}}